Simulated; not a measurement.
{"formula": "BaMg4AgIn2", "space_group": "R-3m", "property": "orbital make-up of the electronic states", "method": {"name": "r²SCAN, with Löwdin's projections of the states", "program": "our DFT code", "known_error": "In our tests on 61 crystals, our DFT code and VASP agreed within 0.05 eV on a centre and 1 point on a share nine times in ten, but another choice of orbitals often changes a share by 10 to 60% of itself, and typically moves a centre by 0.1 eV, or by 0.3 for an early metal's d and 0.7 for a metal's p."}, "notes": ["Our DFT code projects the states on free atoms' orbitals, made orthogonal by Löwdin's method, and our own script averages over energy, so counts and shares are approximate.", "A shell's centre is the mean energy of the middle 80% of its filled states, over all its element's atoms, and its marks are the means around their 10% and 90% points. Its count includes its share of the bonds, so a formally empty shell has one too.", "Energies are from the Fermi level, and states are counted down to −12 eV, or −17 for Ba 5p, In 5s and In 5p. A shell may have gaps between its marks, so its centre is a mean and needn't be a level. Weight in a distant band can pull a mark far out, and the centre too.", "Densities of states are of both spins, and are converged to about 5%, except beside narrow peaks and in dips. Those at the Fermi level are averaged over about 0.1 eV, so beside a steep edge they take in its tail.", "The rest of the states lies in shells that aren't named, such as most elements' outer s, or in no orbital, as between the atoms. Most metals' empty p shells aren't projected on, so their neighbours' counts and shares take in part of that weight.", "The empty d shell of Ba is projected on for the shares, and not for the counts.", "The d shell of Ba is wide enough to take in part of the neighbours' states, so its weight at the Fermi level can be too high.", "These states are calculated without spin–orbit coupling, which would split Ba 5p and In 5p."], "structure": {"cell": {"a": 4.917, "c": 30.012}, "sites": [["Ba", "3a", 0, 0, 0], ["Mg", "6c", 0, 0, 0.137], ["Mg", "6c", 0, 0, 0.4113], ["Ag", "3b", 0, 0, 0.5], ["In", "6c", 0, 0, 0.2479]], "relaxed_in": "r²SCAN", "starting_structure": "a calculated one from the Alexandria database"}, "values": {"filled_shells": {"Ba 5p": {"electrons_per_atom": 6.0, "centre_eV": -14.03, "lower_mark_eV": -14.1, "upper_mark_eV": -14.0}, "Ag 4d": {"electrons_per_atom": 9.9, "centre_eV": -5.47, "lower_mark_eV": -5.8, "upper_mark_eV": -5.0}, "In 5s": {"electrons_per_atom": 1.6, "centre_eV": -5.64, "lower_mark_eV": -7.2, "upper_mark_eV": -2.7}, "In 5p": {"electrons_per_atom": 3.6, "centre_eV": -1.97, "lower_mark_eV": -4.6, "upper_mark_eV": -0.5}}, "states_at_the_fermi_level_per_eV_per_atom": 0.3, "mean_states_per_eV_per_atom_in_ranges_from_the_fermi_level": {"−1.5 to 0 eV": 0.42, "−0.3 to 0 eV": 0.31, "0 to 0.3 eV": 0.29, "0 to 1.5 eV": 0.41}, "shares_at_the_fermi_level_percent": {"In 5p": 40, "Ba 5d": 31, "In 5s": 2, "Ag 4d": 1, "the rest": 27}, "states_at_the_fermi_level_per_eV_per_atom_of_its_element": {"Ba 5d": 0.73, "Ag 4d": 0.017, "In 5s": 0.023, "In 5p": 0.48}}, "ground_state": {"method": "r²SCAN", "program": "our DFT code", "energy_above_hull_meV_per_atom": 106, "magnetic_order": "none"}, "notes_on_the_results": {"notes": ["Within 1.5 eV of the Fermi level the density of states, per eV and atom and averaged over about 0.1 eV, is highest (0.60) at +0.50 eV. Within 1.5 eV of the Fermi level it is lowest (0.29) at +0.10 eV."]}, "run_times": {"this_property": ["Our DFT code, r²SCAN single point with density of states, 2 runs (8 atoms, 9×9×9 k-mesh, 16×16×16 k-mesh for the density of states): 23 to 51 s each on 16 vCPUs.", "Of these, the runs added for the analysis of the shells (methods run: r²SCAN) used 6.1 vCPU-minutes.", "Of these, the runs added for the analysis of the Fermi level (methods run: r²SCAN) used 14 vCPU-minutes.", "A calculation may also rest on runs that weren't added for it."]}}